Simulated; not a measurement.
{"formula": "Zr6Bi2Te", "space_group": "Amm2", "property": "electric field gradients and quadrupole couplings", "method": {"name": "r²SCAN", "program": "dft", "known_error": "In our tests on 74 crystals, 83 quadrupole couplings of various elements lay typically 10% from the measured ones, and within 25% four times in five, though small ones can be far off."}, "notes": ["The gradients are for atoms at rest. Vzz is the tensor's principal value of largest size. A coupling is the size of eQVzz/h, for the isotope's tabulated quadrupole moment Q (Stone, IAEA, INDC(NDS)-0833, 2021, and for Bi arXiv:2503.19488). A site's number counts its element's sites in the structure's order. The gradients are calculated with harder PAW data than usual, which can change the gradients at elements other than Bi by about a tenth.", "Spin–orbit coupling is left out, which can move the gradients at and beside Bi and Te. In our tests it moved some heavy elements' by next to nothing, and Bi's in Bi₂Se₃ by over half."], "caution": "Some of these results are doubtful; see the notes after them.", "values": {"sites": {"Zr1": {"Vzz_1e21_V_per_m2": 2.19, "asymmetry": 0.25, "isotope": "91Zr", "quadrupole_coupling_size_MHz": 9.33, "highest_NQR_line_MHz": 2.77}, "Zr2": {"Vzz_1e21_V_per_m2": 6.38, "asymmetry": 0.56, "isotope": "91Zr", "quadrupole_coupling_size_MHz": 27.1, "highest_NQR_line_MHz": 7.72}, "Zr3": {"Vzz_1e21_V_per_m2": -2.85, "asymmetry": 0.29, "isotope": "91Zr", "quadrupole_coupling_size_MHz": 12.1, "highest_NQR_line_MHz": 3.58}, "Zr4": {"Vzz_1e21_V_per_m2": -3.85, "asymmetry": 0.86, "isotope": "91Zr", "quadrupole_coupling_size_MHz": 16.4, "highest_NQR_line_MHz": 4.43}, "Bi": {"Vzz_1e21_V_per_m2": -4.82, "asymmetry": 0.4, "Vzz_axis": "towards a neighbouring Zr", "isotope": "209Bi", "quadrupole_coupling_size_MHz": 49.2, "highest_NQR_line_MHz": 8.09}, "Te": {"Vzz_1e21_V_per_m2": -7.12, "asymmetry": 0.3}}}, "structure": {"cell": {"a": 3.939, "b": 13.403, "c": 8.018}, "sites": [["Zr", "2a", 0, 0, 0], ["Zr", "2b", 0.5, 0, 0.3133], ["Zr", "4d", 0, 0.1164, 0.5858], ["Zr", "4e", 0.5, 0.1984, 0.9282], ["Bi", "4d", 0, 0.1759, 0.2238], ["Te", "2b", 0.5, 0, 0.7524]], "relaxed_in": "r²SCAN", "starting_structure": "a calculated one from the Alexandria database"}, "ground_state": {"method": "r²SCAN", "program": "dft", "energy_above_hull_meV_per_atom": 53, "magnetic_order": "none"}, "notes_on_the_results": {"notes": ["By Löwdin's projections, Bi's p orbital along the axis of Vzz holds 1.25 electrons, and the two across it 1.24 each on average. These counts move charge from anions to cations, so they compare only between sites with like neighbours, and to about 0.03 electron. In our tests an imbalance of under 0.2 electron followed the gradient poorly.", "At Zr1, Zr2, Zr3, Zr4 and Te, a coarser mesh of k-points may change the gradient by up to a quarter, or by 0.04 × 10²¹ V/m² where it is small.", "Where the asymmetry is near 1, Vzz's sign and axis say little."]}, "run_times": {"this_property": ["r²SCAN single point with electric field gradients, 2 runs (9 atoms, 800 eV cutoff): 46 s (864 k-points) and 85 s (1,800 k-points) on 16 vCPUs (AMD EPYC).", "r²SCAN single point (9 atoms, 420 k-points): 53 s on 4 vCPUs (AMD EPYC).", "Together these used 38 vCPU-minutes."]}}